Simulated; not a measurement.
{"property": "core-level binding energies and their shifts (XPS)", "surface": "hydroxylated hexagonal La₂O₃(0001), with 10.0 OH per nm²", "species": "SiH2I2 (diiodosilane), after a reaction on the surface. It is split into H2ISi (bonded to the surface's O) and I (bonded to the surface's La). Within the adsorbate 1 I–Si bond opened. Within the slab 1 O–H bond opened and 1 O–H bond formed.", "structure_from": "r²SCAN+rVV10 in our DFT code relaxed it, after a search with a learned potential. That search was for the whole adsorbate and met this product on the way, so other products may lie lower, and the barrier to it wasn't calculated. In that functional it lies at -3.26 eV from the clean slab and the free adsorbate.", "series": ["Core levels of the products of the adsorption of the disubstituted silanes, SiH2X2, on hydroxylated hexagonal La₂O₃(0001), with 10.0 OH per nm², changing the group X", "Core levels of the products of the adsorption of SiH2I2 on hydroxylated crystalline oxides, changing the oxide"], "slab": "The slab was cut from the bulk crystal, with 2 layers of five planes, of which the lowest is held. Water was split on it, at places that were sought with the learned potential PET-MAD and ranked in r²SCAN+rVV10. Its top layer is an oxyhydroxide, with one OH in twelve buried. Its back is bare and relaxed. Here its cell has 60 O, 36 La, 14 H, Si and 2 I in all, on 1.20 nm², which makes 0.83 of the added species per nm². The ending has many forms. This is the lowest that a search found in this cell, and an adsorbate may bring about a lower one. The clean face is metastable, as a rearranged form of a slab of 108 atoms lies about 0.2 eV lower in r²SCAN+rVV10.", "definition": "A binding energy is the energy that takes one electron out of that atom's core shell, with the other electrons relaxed and the nuclei held, as in the main line of an X-ray photoelectron spectrum (XPS). It counts from the clean face's vacuum level, with the substrate's own lines held where they are on the clean face, as spectra are aligned in practice. A measured spectrum counts from the sample's Fermi level, and so lies several eV lower, so it's the distances between the lines here, the substrate's included, that compare with one. A shift is this line less the other, so that a positive one is a higher binding energy. Its initial-state part is the change in the depth of the shell's Kohn–Sham level without a hole, and its final-state part is the rest, which is negative where the hole is better screened. Satellites, multiplets and vibrations are left out.", "method": "Plane-wave PAW DFT in VASP 6.6.1, in r²SCAN, HSE06 and PBEsol, all on that one structure, with a cutoff of 450 eV, real-space projectors, Gaussian smearing of 0.05 eV, the Γ point, and the Coulomb kernel cut off across the vacuum. The PAW files are O, La, H, Si_GW and I. Each energy is the difference of two self-consistent total energies, with and without the hole (ΔSCF). The hole is spherical and has no spin, and the rest of the core is frozen. The runs have no spin. The electron leaves the slab. Our own classical correction turns the thin slab, with a hole in every cell, into a thick solid with one hole. It treats the hole as a charge in a layered dielectric (after Komsa and Pasquarello, Phys. Rev. Lett. 110, 095505, 2013), whose permittivity is the slab's own answer to a field in r²SCAN. With a hole the bands' fillings are held, with few or no empty bands, so VASP's warnings of too few bands and of their order are expected. The energy is minimised until a step gains under 3 meV, or for at most 16 steps (twice, if those still gain over 30), in PBEsol from the ground state's orbitals, and then in each other functional from the last one's. That aims at the state which grows out of the ground state, though where the hole pulls an empty level down, electrons can drift into it. Charges are Bader's, from critic2, and count the hole's own. They're only a rough guide to a shift, since a hole makes its atom's basin swell, and the border between two atoms of one element moves easily. So a species' gain of Bader electrons overstates what the hole draws from the slab, most of all where its atom is bonded to the surface. A bond here is a distance within about 0.4 Å of the sum of two covalent radii. For H that is 0.3 Å, so a line's fragment may be named without an H that bridges to the surface.", "scale": "The calculation gives only differences, so each functional is made to match one measured line of each element, which no shift depends on: Si 2p3/2 at 107.1 eV in SiH4 gas (our estimate from the 107.3 eV that Ozaki et al., 2016 give for Si 2p, which we take for the doublet's centre); I 3d5/2 at 627.56 eV in HI gas (as given by Beach, 1985); O 1s at 539.9 eV in H2O gas (as given by Ozaki et al., 2016).", "known_errors": "Our lab check was on OH, water and small molecules on oxides, half of them on TiO₂. r²SCAN missed 14 measured shifts between two lines of one element in one sample by 0.30 eV on average, or 11% of their mean size (HSE06 by 0.31 eV and PBEsol by 0.29 eV), and by 1.1 at most, and had the right sign in 14 of the 14 of 0.2 eV or more. It missed 4 distances between lines of unlike elements by 0.34 eV on average, or 0.16% (HSE06 by 0.26 eV and PBEsol by 0.53 eV), and by 0.5 at most. That met our own marks. It had no case like this one, with such a species on this sort of substrate, so these values' errors may be larger. On the molecules by which we chose the PAW files, r²SCAN's shifts differed on average from those of all-electron PySCF, whose whole core relaxes, by 0.18 eV for Si (7%; 6 molecules; 0.11 eV in the final-state part alone), 0.05 eV for I (1%; 3 molecules; 0.32 eV in the final-state part alone) and 0.03 eV for O (2%; 8 molecules; 0.05 eV in the final-state part alone). In tests on a few insulators and semiconductors, a line moved by 0.03 eV on average and 0.16 at most with the holes twice as far apart, at the same coverage (21 holes, in PBEsol); by 0.03 eV on average and 0.10 at most with a thicker slab (9 holes, in PBEsol); by 0.01 eV on average and 0.08 at most with a finer k-mesh (15 holes, in PBEsol); by 0.03 eV on average and 0.13 at most with a cutoff of 600 eV and exact projectors (9 holes, in r²SCAN). Between our thin slabs of one compound, the distance of the substrate's own lines from each other varies by up to about 0.4 eV (0.7 in SrTiO₃). No shift of a surface species from a free molecule was checked against measurements, and such a one also has the error of the face's vacuum level. The lines are for this coverage, and include the field of the species in the other cells. In three PBEsol tests outside metals, a quarter of the coverage moved a line by 0.14 to 0.37 eV, or 14 to 27% of the species' change to the vacuum level. A line also depends on its structure: bonds 0.02 Å shorter moved one molecule's Hf 4f by 0.22 eV.", "not_calculated": "La's line, which charge transfer splits in two.", "substrate": {"about": "Its own lines are of a hole on one atom near the clean slab's middle, which is only 6 Å under its outermost atoms, moved by their initial-state shifts to the mean of that element's atoms there.", "doubt": "The energy of the hole in O was slow to settle, so such a line, and the shifts from it, are less sure.", "binding_energy_eV": {"O 1s": {"r²SCAN": 532.08, "HSE06": 532.0, "PBEsol": 532.34}}, "standard_deviation_of_those_atoms'_levels_in_r²SCAN_eV": {"O": 0.11}, "electronic_permittivity_in_the_slab's_middle_in_r²SCAN": 4.2, "change_of_the_vacuum_level_from_the_clean_face's_in_r²SCAN_eV": 1.52}, "lines": [{"line": "Si 2p3/2", "atom": "Si1", "which_is": "Si in H2ISi, bonded to 2 H and I, and to O of the surface", "atoms_like_it_with_itself": 1, "bond_lengths_ang": {"H": [1.48, 1.49], "I": [2.51], "surface O": [1.6]}, "height_over_the_clean_face's_outermost_heavy_atom_ang": 1.5, "doubt": "Its energy was slow to settle, as La₂O₃'s is without a hole too, and so is a little less sure.", "binding_energy_eV": {"r²SCAN": 104.97, "HSE06": 105.04, "PBEsol": 104.88}, "shifts": [{"from": "free SiH2I2's Si bonded to 2 H and 2 I", "eV": {"r²SCAN": -3.05, "HSE06": -3.04, "PBEsol": -3.09}, "initial-state_part_in_r²SCAN_eV": -2.38, "final-state_part_in_r²SCAN_eV": -0.67}], "in_r²SCAN": {"bader_charge_without_and_with_the_hole_e": [2.68, 1.91], "species'_gain_of_bader_electrons_with_the_hole": 0.31, "correction_for_the_hole's_images_already_included_eV": 3.33}}, {"line": "I 3d5/2", "atom": "I2", "which_is": "I, bonded to 2 La of the surface", "atoms_like_it_with_itself": 1, "bond_lengths_ang": {"surface La": [3.6, 3.66]}, "hydrogen_bonds": ["accepted from O, 2.62 Å from the H", "accepted from O, 2.70 Å from the H"], "height_over_the_clean_face's_outermost_heavy_atom_ang": 1.3, "doubt": "Its energy was slow to settle, as La₂O₃'s is without a hole too, and so is a little less sure.", "binding_energy_eV": {"r²SCAN": 622.52, "HSE06": 622.53, "PBEsol": 622.63}, "shifts": [{"from": "free SiH2I2's I bonded to Si", "eV": {"r²SCAN": -4.12, "HSE06": -4.11, "PBEsol": -4.02}, "initial-state_part_in_r²SCAN_eV": -2.84, "final-state_part_in_r²SCAN_eV": -1.28}], "in_r²SCAN": {"bader_charge_without_and_with_the_hole_e": [-0.74, 0.04], "species'_gain_of_bader_electrons_with_the_hole": 0.19, "correction_for_the_hole's_images_already_included_eV": 3.22}}, {"line": "I 3d5/2", "atom": "I3", "which_is": "I in H2ISi, bonded to Si", "atoms_like_it_with_itself": 1, "bond_lengths_ang": {"Si": [2.51]}, "height_over_the_clean_face's_outermost_heavy_atom_ang": 2.6, "doubt": "Its energy was slow to settle, as La₂O₃'s is without a hole too, and so is a little less sure.", "binding_energy_eV": {"r²SCAN": 623.87, "HSE06": 623.88, "PBEsol": 623.87}, "shifts": [{"from": "free SiH2I2's I bonded to Si", "eV": {"r²SCAN": -2.77, "HSE06": -2.76, "PBEsol": -2.78}, "initial-state_part_in_r²SCAN_eV": -1.78, "final-state_part_in_r²SCAN_eV": -0.99}], "in_r²SCAN": {"bader_charge_without_and_with_the_hole_e": [-0.62, 0.1], "species'_gain_of_bader_electrons_with_the_hole": 0.16, "correction_for_the_hole's_images_already_included_eV": 3.43}}, {"line": "O 1s", "atom": "O4", "which_is": "surface O bonded to 3 La, and to Si of the species", "atoms_like_it_with_itself": 1, "bond_lengths_ang": {"La": [2.58, 2.76, 2.93], "species Si": [1.6]}, "height_over_the_clean_face's_outermost_heavy_atom_ang": -0.1, "doubt": "Its energy was slow to settle, as La₂O₃'s is without a hole too, and so is a little less sure.", "binding_energy_eV": {"r²SCAN": 533.92, "HSE06": 533.85, "PBEsol": 534.0}, "shifts": [{"from": "the substrate's own line", "eV": {"r²SCAN": 1.84, "HSE06": 1.85, "PBEsol": 1.67}, "initial-state_part_in_r²SCAN_eV": 0.93, "final-state_part_in_r²SCAN_eV": 0.91}], "in_r²SCAN": {"bader_charge_without_and_with_the_hole_e": [-1.55, -0.9], "correction_for_the_hole's_images_already_included_eV": 3.18}}, {"line": "O 1s", "atom": "O5", "which_is": "surface O bonded to 2 H and 2 La", "atoms_like_it_with_itself": 1, "bond_lengths_ang": {"H": [0.97, 1.02], "La": [2.58, 3.0]}, "hydrogen_bonds": ["donated to O, 1.53 Å from the H", "donated to O, 2.06 Å from the H"], "height_over_the_clean_face's_outermost_heavy_atom_ang": 0.2, "doubt": "Its energy was slow to settle, as La₂O₃'s is without a hole too, and so is a little less sure.", "binding_energy_eV": {"r²SCAN": 536.15, "HSE06": 536.15, "PBEsol": 536.04}, "shifts": [{"from": "the substrate's own line", "eV": {"r²SCAN": 4.07, "HSE06": 4.15, "PBEsol": 3.7}, "initial-state_part_in_r²SCAN_eV": 2.16, "final-state_part_in_r²SCAN_eV": 1.91}], "in_r²SCAN": {"bader_charge_without_and_with_the_hole_e": [-1.37, -0.87], "correction_for_the_hole's_images_already_included_eV": 3.08}}, {"line": "O 1s", "atom": "O6", "which_is": "surface O bonded to H and 2 La", "atoms_like_it_with_itself": 1, "bond_lengths_ang": {"H": [0.96], "La": [2.5, 2.52]}, "hydrogen_bonds": ["accepted from O, 1.53 Å from the H"], "height_over_the_clean_face's_outermost_heavy_atom_ang": -0.1, "doubt": "Its energy was slow to settle, as La₂O₃'s is without a hole too, and so is a little less sure.", "binding_energy_eV": {"r²SCAN": 534.44, "HSE06": 534.38, "PBEsol": 534.48}, "shifts": [{"from": "the substrate's own line", "eV": {"r²SCAN": 2.35, "HSE06": 2.38, "PBEsol": 2.14}, "initial-state_part_in_r²SCAN_eV": 0.98, "final-state_part_in_r²SCAN_eV": 1.37}], "in_r²SCAN": {"bader_charge_without_and_with_the_hole_e": [-1.33, -0.82], "correction_for_the_hole's_images_already_included_eV": 3.08}}], "agreement_of_the_functionals": {"shifts_whose_sign_they_agree_on": 6, "shifts_whose_sign_they_disagree_on": 0, "their_mean_span": "0.17 eV, or 6% of the shifts' mean size"}, "clean_face's_top_atoms'_binding_energies_in_r²SCAN_eV": ["O bonded to H and 2 La, 0.0 Å deep: 534.17", "O bonded to H and 3 La, 0.3 Å deep: 534.66", "O bonded to 4 La, 2.4 Å deep: 532.16", "O bonded to 6 La, 3.3 Å deep: 531.82", "O bonded to 5 La, 3.2 Å deep: 531.90"], "structure": {"about": "In Å, with z along the outward normal. The atoms with lines are numbered, and the rest of the species and the slab's nearest atoms follow.", "cell_ang": [[11.786, 0.0, 0.0], [-5.893, 10.207, 0.0], [0.0, 0.0, 25.0]], "atoms": ["Si1 0.00 0.00 0.00", "I2 5.91 -2.37 -0.12", "I3 2.07 0.83 1.14", "O4 0.05 0.17 -1.59", "O5 -1.37 2.87 -1.23", "O6 1.12 3.11 -1.54", "H -0.03 -1.44 0.39", "H -1.10 0.72 0.68", "H 1.63 3.47 -0.81", "H -1.68 3.78 -1.12", "H -0.35 2.90 -1.13", "La 0.05 4.33 -3.44", "La 2.09 1.33 -3.03", "La 0.02 -2.04 -2.91", "La -2.12 1.35 -3.17", "H -1.37 5.98 -1.33", "H 1.44 5.97 -1.46", "H -4.04 2.42 -1.31", "O -1.67 5.56 -2.16", "O 1.67 5.83 -2.39", "H -2.06 -3.18 -0.75", "O 0.02 1.96 -3.99", "O -4.18 2.80 -2.19", "H -4.07 -0.13 -0.89", "H 2.07 -3.23 -0.74", "O 1.80 -0.84 -3.80", "H 4.07 -0.07 -0.92", "O -1.71 -0.80 -3.85", "H 4.11 2.51 -1.26", "O 4.17 2.81 -2.17", "O -1.83 -3.10 -1.68", "O 1.87 -3.13 -1.68"]}, "run_times": ["the ground state of a slab in VASP, in PBEsol and then r²SCAN and then HSE06, with its answer to a field (113 atoms): 3,907 s on 16 vCPUs (AMD EPYC).", "a core hole of a slab in VASP, in PBEsol and then r²SCAN and then HSE06, 6 runs (113 atoms): 1,984 to 2,902 s each on 16 vCPUs (AMD EPYC, Intel Xeon)."]}